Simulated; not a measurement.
{"molecule": "ScMe", "what": "The cross section and rate for the ionisation of methylscandium by electrons, with its polarisability, in the gas", "formula": "CH3Sc", "ligands": {"Me": "methyl"}, "about": "Each species is calculated as one molecule in vacuum, in its lowest form found. Molecules are chosen to fill series, and some have never been made.", "series": ["The ions of MMe, in the gas", "The ions of ScX, in the gas", "The ions of ScMeₙ, in the gas"], "method": {"structure": "The lowest form found of the neutral, a singlet, from starts that the learned potential OrbMol-v2 proposed. It was relaxed in ωB97X-D3(BJ), in PySCF.", "cross_section": "The binary-encounter-Bethe (BEB) model of Kim and Rudd (Phys. Rev. A 50, 3954), a formula with no fitted constant, on the binding and kinetic energies of Hartree–Fock orbitals from PySCF 2.15.1. Those are in def2-TZVP. The level with the largest share (98%) of the orbital that ωB97X-D3(BJ)'s ion lacks is moved to ωB97M-V's vertical ionisation energy, as is any that lies above that, and the others keep Hartree–Fock's energies, which are often too deep. The rates depend strongly on those levels, so they're rougher than the peak. It's the total over all the ions that a collision gives, but leaves out excitation followed by autoionisation. Orbitals of like energies are listed together. Atoms beyond Ne have that basis uncontracted, and SBKJC core potentials, after Huo and Kim (Chem. Phys. Lett. 319, 576). Ionisation from those cores is left out.", "on_G₀W₀'s_levels": "The same sum, on ωB97X-D3(BJ)'s orbitals in that basis, with their binding energies from PySCF's G₀W₀ (density-fitted, by analytic continuation), and with no level moved. Each estimates a band of the photoelectron spectrum, without spin–orbit coupling, though beyond about 20 eV a real band often breaks up into satellites. Levels that DFT puts deeper than 40 eV only keep DFT's energies, and are marked so. A level's make-up is Löwdin's, in the free atoms' orbitals. Each spin has levels of its own, which only roughly stand for the ion's multiplets.", "dipole_and_polarisability": "ωB97M-V without its VV10 term, in PySCF, with all electrons in x2c-TZVPPall and diffuse functions. The polarisability is the electronic part alone, from the dipole in small static fields."}, "checks_against_measurements": ["On 1 measured peak cross section of a transition metal's compound, BEB on Hartree–Fock's levels is off by 0.30 Å² (2.0%), but that is too few to judge. BEB on G₀W₀'s levels is off by 9.7%.", "The rates, and the cross sections away from the peak, aren't checked.", "On 23 measured first photoelectron bands of transition metals' compounds (mostly closed shells), G₀W₀ is off by a mean of 0.25 eV (2.6%) and at most 0.7 eV, which passes the limit of 5% that was set beforehand. Their deeper levels aren't checked.", "On 16 measured polarisabilities (of hydrides, halides, three metallocenes and OsO4), ωB97M-V is off by a mean of 0.31 Å³ (3.6%), which passes the limit of 6% that was set beforehand, as do its trends. It had no case like this one, so this counts as unchecked."], "doubts": ["Some of these results are doubtful; see the notes after them."], "vertical_ionisation_energy_eV": {"ωB97M-V": 6.13, "PBE0-D3(BJ)": 6.08, "r²SCAN-D4": 6.07, "B2GP-PLYP-D3(BJ)": 6.21, "CCSD(T)": 6.46}, "Hartree–Fock_orbitals_[binding_eV,kinetic_eV,electrons]": [[6.2, 20.1, 2, "moved to the ionisation energy"], [10.2, 34.0, 2], [14.2, 24.7, 4], [24.2, 33.1, 2], [44.4, 57.2, 6], [72.3, 32.6, 2], [303.9, 435.9, 2]], "BEB_cross_section_Å²": {"8 eV": 1.08, "10 eV": 2.08, "12 eV": 3.06, "15 eV": 4.3, "20 eV": 6.1, "30 eV": 7.95, "50 eV": 8.83, "70 eV": 8.67, "100 eV": 8.01, "200 eV": 5.98, "500 eV": 3.38, "1000 eV": 2.02}, "its_peak": {"eV": 54, "Å²": 8.85}, "BEB_rate_coefficient_for_Maxwellian_electrons_m³_per_s": {"kT = 2 eV": {"value": 2.4e-15, "with_the_methods'_highest_and_lowest_ionisation_energies": [1.9e-15, 2.5e-15]}, "kT = 3 eV": {"value": 9.2e-15, "with_the_methods'_highest_and_lowest_ionisation_energies": [7.7e-15, 9.5e-15]}, "kT = 5 eV": {"value": 3.2e-14, "with_the_methods'_highest_and_lowest_ionisation_energies": [2.8e-14, 3.2e-14]}, "kT = 10 eV": {"value": 9.9e-14, "with_the_methods'_highest_and_lowest_ionisation_energies": [9.2e-14, 1e-13]}}, "on_G₀W₀'s_levels": {"G₀W₀_levels_[binding_eV,kinetic_eV,electrons,make-up]": [[6.1, 27.2, 2, "68% Sc 4s, 26% Sc 3d"], [9.3, 37.0, 2, "71% C 2p"], [13.4, 25.4, 4, "57% C 2p, 38% H 1s"], [21.1, 33.9, 2, "51% C 2s, 41% H 1s"], [38.6, 56.7, 4, "99% Sc 3p"], [39.2, 56.5, 2, "100% Sc 3p"], [61.8, 32.2, 2, "99% Sc 3s", "DFT's"], [278.1, 435.5, 2, "99% C 1s", "DFT's"]], "BEB_cross_section_Å²": {"8 eV": 0.885, "10 eV": 1.82, "12 eV": 2.77, "15 eV": 4.09, "20 eV": 5.94, "30 eV": 7.97, "50 eV": 9.08, "70 eV": 9.03, "100 eV": 8.43, "200 eV": 6.37, "500 eV": 3.62, "1000 eV": 2.17}, "its_peak": {"eV": 57, "Å²": 9.13}, "BEB_rate_coefficient_for_Maxwellian_electrons_m³_per_s": {"kT = 2 eV": 2.1e-15, "kT = 3 eV": 8.3e-15, "kT = 5 eV": 3e-14, "kT = 10 eV": 9.7e-14}, "agreement": "Its first level, at 6.13 eV, is within 1% of ωB97M-V's vertical ionisation energy. Its peak is 3% above that on Hartree–Fock's levels, and its rate at kT = 3 eV is 10% below theirs."}, "in_ωB97M-V": {"dipole_moment_D": 1.3, "mean_polarisability_Å³": 17.4}, "atoms_in_ωB97X-D3(BJ)_Å": "Sc 0.000 0.000 0.000; C 0.856 -0.557 1.870; H 0.949 -1.648 1.949; H 1.858 -0.123 1.987; H 0.236 -0.208 2.706", "notes_on_the_results": {"doubts": ["In ωB97M-V, ScMe is a mixture of spins (⟨S²⟩ is 0.18, against 0.00 for a pure singlet), and no energy is corrected for that.", "The lowest state of ScMe⁺ at the neutral's structure differs from the neutral's by more than one electron's orbital, so a spectrum's first strong band may be another's."]}, "run_times": ["ωB97X-D3(BJ) relaxations of a neutral species, with its vibrations, and its single points in four functionals and with spin–orbit coupling, and its ions at that structure, its Hartree–Fock orbitals and its dipole in small fields, in PySCF (5 atoms): 328 s on 4 vCPUs (AMD EPYC).", "ωB97X-D3(BJ) single points of a neutral and its cation, with the neutral's Hartree–Fock orbitals and G0W0 levels, in PySCF (5 atoms): 38 s on 4 vCPUs (AMD EPYC)."]}